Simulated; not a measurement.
{"formula": "Co2TiGa", "space_group": "Fm-3m", "property": "relaxed structure and ground state", "method": {"name": "PBEsol", "program": "VASP 6.6.1", "in_general": "The crystal is relaxed with density functional theory in VASP, a plane-wave PAW code, using PBEsol, a GGA functional, with spin. DFT starts from a learned potential's guess (PET-MAD or PET-OMat) where that lies near the starting structure, and from the starting structure too where the guess goes far. A few collinear magnetic orders are tried wherever a moment survives, and the relaxation keeps the starting symmetry unless such an order lowers it. All this is at 0 K, for perfectly ordered crystals, without zero-point energy, spin–orbit coupling, a Hubbard U or long-range dispersion forces. VASP gives the energies, forces and stresses, and our own optimiser moves the atoms and the cell, with the stress corrected for the finite cutoff."}, "structure": {"cell": {"a": 5.754}, "sites": [["Co", "8c", 0.25, 0.25, 0.25], ["Ti", "4a", 0, 0, 0], ["Ga", "4b", 0.5, 0.5, 0.5]], "relaxed_in": "PBEsol", "starting_structure": "a measured one from the Crystallography Open Database", "before_relaxation": {"space_group": "Fm-3m", "cell": {"a": 5.848}, "sites": [["Co", "8c", 0.25, 0.25, 0.25], ["Ti", "4a", 0, 0, 0], ["Ga", "4b", 0.5, 0.5, 0.5]]}}, "values": {"volume_Å3_per_atom": 11.91, "density_g_per_cm3": 8.21, "formation_energy_eV_per_atom": -0.562, "band_gap_eV": 0.0, "magnetic_order": "ferromagnetic", "net_spin_moment_μB_per_formula_unit": 0.99, "largest_atomic_spin_moment_μB": 0.58}, "measured": ["Measured at an unlisted temperature: a = 5.848 Å (Ooiwa, Journal of the Physical Society of Japan 54, 1581, 1985; COD 1525031). The relaxed volume is 4.8% smaller."], "notes_on_the_results": {"notes": ["Relaxed Co₂TiGa: space group Fm-3m, 4 atoms in the primitive cell, 11.91 Å³ per atom, 8.21 g/cm³", "Neighbours: Co has 4 Ti at 2.49 Å, 4 Ga at 2.49 Å and 6 Co at 2.88 Å. Ti has 8 Co at 2.49 Å and 6 Ga at 2.88 Å. Ga has 8 Co at 2.49 Å and 6 Ti at 2.88 Å.", "Formation energy: −0.562 eV per atom, from ferromagnetic hcp Co (space group P6_3/mmc), ω-Ti (space group P6/mmm; PBEsol puts this form 14 meV per atom lower than hcp Ti) and α-Ga (space group Cmce).", "Magnetism: ferromagnetic, with a net moment of 0.99 μB per formula unit (μ₀M = 0.243 T). The moments within atomic spheres, whose radii are about 0.4 of each atom's shortest bond and so grow with it, are Co 0.58, Ti −0.09 μB.", "This is the lowest state found from eight collinear starts. On the structure relaxed from parallel spins, rougher runs with fewer k-points give the states these energies in meV per Co, by the share of Co–Co pairs that are opposed: parallel, 0; 1/3 at 2.88 Å, +9.3; 1/6 at 2.88 Å, +11.0; 2/3 at 2.88 Å (0.2 μB on Co), +23. With each relaxed and with the full k-points, the best other state lies 7.7 meV per Co higher. The list leaves out the state without moments, which lies at +24.", "Band gap (PBEsol): none, so it is a metal. The density of states at the Fermi level, averaged over about 0.1 eV, is 0.40 per eV per atom. Its spin polarisation is 84%, in favour of the majority spin."]}, "run_times": {"this_calculation": ["VASP, PBEsol single point, 9 runs: from 12 s (4 atoms, 8×8×8 k-mesh, light settings) to 5.0 min (8 atoms, 1,728 k-points, spin-polarised) on 16 vCPUs, summing to 11 min.", "VASP, PBEsol single point, 2 runs (16 atoms, spin-polarised): 95 s (128 k-points, light settings) and 8.0 min (864 k-points) on 32 vCPUs.", "The learned potential PET-OMat, finite-difference Hessian to precondition DFT's relaxation, 5 runs: from 8 s (8 atoms) to 11 s (4 atoms) on 4 vCPUs (AMD EPYC), summing to 47 s.", "VASP, PBEsol relaxation, 4 runs (spin-polarised): from 51 s (4 atoms, 432 k-points, 2 steps) to 16 min (8 atoms, 1,728 k-points, 4 steps) on 16 vCPUs, summing to 22 min.", "VASP, PBEsol relaxation (16 atoms, 864 k-points, spin-polarised, 4 steps): 51 min on 32 vCPUs (AMD EPYC).", "VASP, PBEsol single point with band energies (4 atoms, 3,456 k-points, bands at 96 k-points, spin-polarised): 91 s on 16 vCPUs (AMD EPYC).", "Together these used 42 vCPU-hours."]}}